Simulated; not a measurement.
{"material": "Pt₃Sn(111) on Pt₂Si(101) (ThH₂ structure)", "family": "metal films on silicides and a germanide", "design": {"metal": "Pt3Sn(111)", "substrate": "Pt2Si(101)"}, "interface": "Pt₃Sn(111) on Pt₂Si(101) (ThH₂ structure)", "metal_structure": "L1₂", "model": "A clean film on a clean face, at 0 K. It is strained to a common cell with at least six of its atoms to a layer, and never to a smaller one or a multiple of that, even where the two lattices match, so it usually meets the face at many different sites. The work of adhesion is the work to part them, or twice the metal's surface energy if that is less. The contact angle follows from it by the Young–Dupré equation.", "method": "r²SCAN+rVV10 with PAW at 450 eV, in the DFT code. The learned potential PET-MAD searched for the face's reconstruction and the film's placing, and DFT relaxed the lowest that it found, with the ceramic's lower half held and the film's outer layers rigid. There is no dipole correction. Each material's crystal and surface energy, and an insulator's band edges, were calculated once beforehand, and aren't among this design's timed runs.", "check_against_measurements": {"summary": "No measurement of wetting was found for these crystals, so the values are unchecked. On insulating oxides and halides, the same method's changes were 0.73 J/m² off, against 0.84 for predicting none.", "properties": {}}, "warnings": ["The film is perfectly ordered, and none of its elements is let gather at a face. Its contact angle is only formal."], "work_of_adhesion_J_per_m2": 2.6, "work_to_part_J_per_m2": 2.6, "work_to_part_before_sides_relax_J_per_m2": 3.27, "work_to_part_by_PET_MAD_J_per_m2": 2.06, "given_back_as_sides_relax_J_per_m2": {"film": 0.51, "ceramic": 0.16}, "contact_angle_degrees": 58, "metal_surface_energy_J_per_m2": 1.71, "ceramic_surface_energy_mean_of_both_faces_J_per_m2": 1.71, "first_layer_above_highest_ceramic_atom_angstrom": 2.08, "first_layer_to_nearest_ceramic_atom": {"Pt–Pt": {"least_angstrom": 2.62, "mean_angstrom": 2.76, "film_atoms": 15, "film_atoms_near_the_least": 15, "near_means_within_angstrom": 0.35}, "Pt–Si": {"least_angstrom": 2.34, "mean_angstrom": 3.14, "film_atoms": 15, "film_atoms_near_the_least": 4, "near_means_within_angstrom": 0.35}, "Sn–Pt": {"least_angstrom": 2.66, "mean_angstrom": 2.74, "film_atoms": 5, "film_atoms_near_the_least": 5, "near_means_within_angstrom": 0.35}, "Sn–Si": {"least_angstrom": 3.2, "mean_angstrom": 3.38, "film_atoms": 5, "film_atoms_near_the_least": 4, "near_means_within_angstrom": 0.35}}, "in_the_top_angstrom_of_a_cell_of_the_bare_face": "1 Pt and 1 Si", "area_angstrom2": 140.1, "film_principal_strains": [0.0667, -0.057], "angle_as_laid_between_film_shortest_in_plane_bond_and_face_shortest_repeat_degrees": 6.9, "k_mesh": [3, 2, 1], "crystals": ["Pt₂Si is indexed in I4/mmm, with a = 3.935 Å, c = 5.933 Å, as DFT relaxed it. It started from the Crystallography Open Database's entry 1539010, which PET-MAD relaxed first.", "Pt₃Sn is indexed in Pm-3m, with a = 4.010 Å, as DFT relaxed it. It started from the Crystallography Open Database's entry 1523555, which PET-MAD relaxed first."], "structure_relaxed_by_PET_MAD": {"cell_angstrom": [[-1.643, -10.331, 0.0], [12.461, -6.887, 0.0], [0.0, 0.0, 28.17]], "elements": ["Pt", "Pt", "Pt", "Pt", "Pt", "Pt", "Pt", "Pt", "Pt", "Pt", "Si", "Si", "Si", "Si", "Si", "Si", "Si", "Si", "Si", "Si", "Pt", "Pt", "Pt", "Pt", "Pt", "Pt", "Pt", "Pt", "Pt", "Pt", "Pt", "Pt", "Pt", "Pt", "Pt", "Pt", "Pt", "Pt", "Pt", "Pt", "Si", "Si", "Si", "Si", "Si", "Si", "Si", "Si", "Si", "Si", "Pt", "Pt", "Pt", "Pt", "Pt", "Pt", "Pt", "Pt", "Pt", "Pt", "Pt", "Pt", "Pt", "Pt", "Pt", "Pt", "Pt", "Pt", "Pt", "Pt", "Si", "Si", "Si", "Si", "Si", "Si", "Si", "Si", "Si", "Si", "Pt", "Pt", "Pt", "Pt", "Pt", "Pt", "Pt", "Pt", "Pt", "Pt", "Pt", "Pt", "Pt", "Pt", "Pt", "Pt", "Pt", "Pt", "Pt", "Pt", "Pt", "Pt", "Pt", "Pt", "Pt", "Sn", "Sn", "Sn", "Sn", "Sn", "Pt", "Pt", "Pt", "Pt", "Pt", "Pt", "Pt", "Pt", "Pt", "Pt", "Pt", "Pt", "Pt", "Pt", "Pt", "Sn", "Sn", "Sn", "Sn", "Sn", "Pt", "Pt", "Pt", "Pt", "Pt", "Pt", "Pt", "Pt", "Pt", "Pt", "Pt", "Pt", "Pt", "Pt", "Pt", "Sn", "Sn", "Sn", "Sn", "Sn", "Pt", "Pt", "Pt", "Pt", "Pt", "Pt", "Pt", "Pt", "Pt", "Pt", "Pt", "Pt", "Pt", "Pt", "Pt", "Sn", "Sn", "Sn", "Sn", "Sn"], "positions_angstrom": [[7.99, -11.161, 5.5], [9.893, -7.718, 5.5], [5.826, -7.718, 5.5], [1.759, -7.718, 5.5], [7.729, -4.274, 5.5], [3.662, -4.274, 5.5], [-0.405, -4.274, 5.5], [3.923, -11.161, 5.5], [1.498, -0.83, 5.5], [10.153, -14.605, 5.5], [5.987, -12.301, 6.004], [7.89, -8.858, 6.004], [3.823, -8.858, 6.004], [-0.244, -8.858, 6.004], [5.726, -5.414, 6.004], [1.659, -5.414, 6.004], [10.054, -12.301, 6.004], [3.562, -1.97, 6.004], [11.957, -8.858, 6.004], [9.793, -5.414, 6.004], [8.088, -13.462, 6.941], [9.991, -10.019, 6.941], [5.924, -10.019, 6.941], [1.857, -10.019, 6.941], [7.827, -6.575, 6.941], [3.76, -6.575, 6.941], [-0.307, -6.575, 6.941], [5.663, -3.131, 6.941], [1.596, -3.131, 6.941], [11.894, -6.575, 6.941], [6.054, -12.338, 8.523], [7.958, -8.895, 8.523], [3.891, -8.895, 8.523], [-0.176, -8.895, 8.523], [5.794, -5.451, 8.523], [1.727, -5.451, 8.523], [10.121, -12.338, 8.523], [3.63, -2.007, 8.523], [12.025, -8.895, 8.523], [9.861, -5.451, 8.523], [8.134, -13.487, 9.353], [10.037, -10.043, 9.353], [5.97, -10.043, 9.353], [1.903, -10.043, 9.353], [7.874, -6.599, 9.353], [3.806, -6.599, 9.353], [-0.26, -6.599, 9.353], [5.71, -3.156, 9.353], [1.643, -3.156, 9.353], [11.94, -6.599, 9.353], [8.012, -11.19, 10.184], [9.939, -7.751, 10.203], [5.878, -7.727, 10.2], [1.796, -7.725, 10.202], [7.784, -4.311, 10.176], [3.714, -4.292, 10.165], [-0.354, -4.312, 10.186], [3.956, -11.168, 10.167], [1.527, -0.851, 10.174], [10.202, -14.628, 10.18], [8.14, -13.508, 11.794], [10.029, -10.102, 11.777], [5.926, -10.006, 11.794], [1.866, -10.016, 11.78], [7.896, -6.598, 11.836], [3.83, -6.59, 11.794], [-0.254, -6.635, 11.834], [5.742, -3.115, 11.759], [1.667, -3.17, 11.782], [11.924, -6.599, 11.806], [8.02, -11.234, 12.677], [9.961, -7.801, 12.786], [5.87, -7.683, 12.788], [1.792, -7.749, 12.753], [7.799, -4.297, 12.667], [3.738, -4.222, 12.632], [-0.309, -4.364, 12.698], [3.924, -11.154, 12.673], [1.547, -0.867, 12.648], [10.236, -14.67, 12.74], [5.952, -12.242, 13.451], [7.904, -8.921, 13.358], [3.846, -8.888, 13.41], [-0.24, -8.938, 13.548], [5.725, -5.318, 13.426], [1.826, -5.431, 13.414], [10.146, -12.413, 13.448], [3.596, -1.952, 13.435], [12.067, -8.976, 13.316], [9.934, -5.461, 13.481], [6.298, -14.447, 15.008], [2.925, -18.645, 15.895], [13.654, -20.054, 15.847], [11.647, -14.136, 15.674], [8.364, -18.984, 15.123], [8.919, -13.904, 15.612], [5.652, -18.938, 15.936], [3.885, -13.277, 15.432], [12.698, -24.994, 15.174], [10.959, -19.444, 15.9], [6.48, -21.55, 15.069], [4.49, -16.384, 15.921], [2.897, -10.576, 15.49], [11.673, -22.232, 15.875], [10.054, -16.632, 15.601], [7.304, -16.682, 15.893], [5.555, -11.019, 15.848], [1.916, -15.84, 15.684], [12.692, -17.286, 15.777], [9.104, -21.677, 15.804], [5.861, -17.191, 18.149], [4.015, -11.858, 17.991], [13.026, -23.527, 17.992], [11.193, -17.748, 18.062], [9.337, -12.288, 17.881], [8.534, -17.621, 18.039], [6.703, -12.139, 18.032], [3.191, -17.042, 18.184], [13.859, -18.259, 18.042], [10.337, -23.102, 18.111], [7.621, -14.816, 18.009], [4.112, -19.776, 18.132], [2.367, -14.32, 18.07], [12.943, -15.449, 17.867], [9.455, -20.302, 18.111], [6.811, -20.003, 18.042], [5.005, -14.406, 17.773], [3.064, -9.07, 17.979], [12.157, -20.66, 18.082], [10.258, -15.088, 17.89], [8.792, -15.979, 20.355], [5.314, -20.8, 20.355], [3.479, -15.29, 20.355], [14.105, -16.668, 20.355], [10.627, -21.489, 20.355], [6.135, -15.635, 20.355], [4.3, -10.125, 20.355], [13.283, -21.833, 20.355], [11.448, -16.324, 20.355], [7.97, -21.145, 20.355], [7.053, -18.39, 20.355], [5.218, -12.88, 20.355], [1.74, -17.701, 20.355], [12.366, -19.078, 20.355], [10.531, -13.569, 20.355], [7.874, -13.224, 20.355], [4.396, -18.045, 20.355], [2.561, -12.536, 20.355], [11.544, -24.244, 20.355], [9.709, -18.734, 20.355], [6.409, -13.913, 22.67], [2.931, -18.734, 22.67], [13.557, -20.112, 22.67], [11.722, -14.602, 22.67], [8.244, -19.423, 22.67], [9.066, -14.257, 22.67], [5.588, -19.078, 22.67], [3.752, -13.569, 22.67], [12.736, -25.277, 22.67], [10.901, -19.767, 22.67], [6.505, -21.833, 22.67], [4.67, -16.324, 22.67], [2.835, -10.814, 22.67], [11.818, -22.522, 22.67], [9.983, -17.012, 22.67], [7.326, -16.668, 22.67], [5.491, -11.158, 22.67], [2.013, -15.979, 22.67], [12.64, -17.357, 22.67], [9.162, -22.178, 22.67]]}, "structure_relaxed_by_DFT": {"cell_angstrom": [[-1.643, -10.331, 0.0], [12.461, -6.887, 0.0], [0.0, 0.0, 28.17]], "elements": ["Pt", "Pt", "Pt", "Pt", "Pt", "Pt", "Pt", "Pt", "Pt", "Pt", "Si", "Si", "Si", "Si", "Si", "Si", "Si", "Si", "Si", "Si", "Pt", "Pt", "Pt", "Pt", "Pt", "Pt", "Pt", "Pt", "Pt", "Pt", "Pt", "Pt", "Pt", "Pt", "Pt", "Pt", "Pt", "Pt", "Pt", "Pt", "Si", "Si", "Si", "Si", "Si", "Si", "Si", "Si", "Si", "Si", "Pt", "Pt", "Pt", "Pt", "Pt", "Pt", "Pt", "Pt", "Pt", "Pt", "Pt", "Pt", "Pt", "Pt", "Pt", "Pt", "Pt", "Pt", "Pt", "Pt", "Si", "Si", "Si", "Si", "Si", "Si", "Si", "Si", "Si", "Si", "Pt", "Pt", "Pt", "Pt", "Pt", "Pt", "Pt", "Pt", "Pt", "Pt", "Pt", "Pt", "Pt", "Pt", "Pt", "Pt", "Pt", "Pt", "Pt", "Pt", "Pt", "Pt", "Pt", "Pt", "Pt", "Sn", "Sn", "Sn", "Sn", "Sn", "Pt", "Pt", "Pt", "Pt", "Pt", "Pt", "Pt", "Pt", "Pt", "Pt", "Pt", "Pt", "Pt", "Pt", "Pt", "Sn", "Sn", "Sn", "Sn", "Sn", "Pt", "Pt", "Pt", "Pt", "Pt", "Pt", "Pt", "Pt", "Pt", "Pt", "Pt", "Pt", "Pt", "Pt", "Pt", "Sn", "Sn", "Sn", "Sn", "Sn", "Pt", "Pt", "Pt", "Pt", "Pt", "Pt", "Pt", "Pt", "Pt", "Pt", "Pt", "Pt", "Pt", "Pt", "Pt", "Sn", "Sn", "Sn", "Sn", "Sn"], "positions_angstrom": [[7.99, -11.161, 5.5], [9.893, -7.718, 5.5], [5.826, -7.718, 5.5], [1.759, -7.718, 5.5], [7.729, -4.274, 5.5], [3.662, -4.274, 5.5], [-0.405, -4.274, 5.5], [3.923, -11.161, 5.5], [1.498, -0.83, 5.5], [10.153, -14.605, 5.5], [5.987, -12.301, 6.004], [7.89, -8.858, 6.004], [3.823, -8.858, 6.004], [-0.244, -8.858, 6.004], [5.726, -5.414, 6.004], [1.659, -5.414, 6.004], [10.054, -12.301, 6.004], [3.562, -1.97, 6.004], [11.957, -8.858, 6.004], [9.793, -5.414, 6.004], [8.088, -13.462, 6.941], [9.991, -10.019, 6.941], [5.924, -10.019, 6.941], [1.857, -10.019, 6.941], [7.827, -6.575, 6.941], [3.76, -6.575, 6.941], [-0.307, -6.575, 6.941], [5.663, -3.131, 6.941], [1.596, -3.131, 6.941], [11.894, -6.575, 6.941], [6.054, -12.338, 8.523], [7.958, -8.895, 8.523], [3.891, -8.895, 8.523], [-0.176, -8.895, 8.523], [5.794, -5.451, 8.523], [1.727, -5.451, 8.523], [10.121, -12.338, 8.523], [3.63, -2.007, 8.523], [12.025, -8.895, 8.523], [9.861, -5.451, 8.523], [8.134, -13.487, 9.353], [10.037, -10.043, 9.353], [5.97, -10.043, 9.353], [1.903, -10.043, 9.353], [7.874, -6.599, 9.353], [3.806, -6.599, 9.353], [-0.26, -6.599, 9.353], [5.71, -3.156, 9.353], [1.643, -3.156, 9.353], [11.94, -6.599, 9.353], [8.021, -11.196, 10.177], [9.945, -7.759, 10.195], [5.888, -7.737, 10.192], [1.804, -7.735, 10.188], [7.785, -4.312, 10.164], [3.72, -4.299, 10.154], [-0.347, -4.322, 10.176], [3.959, -11.172, 10.165], [1.533, -0.857, 10.16], [10.206, -14.636, 10.183], [8.15, -13.528, 11.791], [10.051, -10.12, 11.769], [5.947, -10.028, 11.772], [1.879, -10.033, 11.765], [7.911, -6.619, 11.808], [3.837, -6.612, 11.764], [-0.236, -6.658, 11.811], [5.734, -3.127, 11.749], [1.681, -3.181, 11.753], [11.942, -6.622, 11.79], [8.047, -11.249, 12.664], [9.976, -7.822, 12.749], [5.884, -7.716, 12.799], [1.817, -7.772, 12.732], [7.805, -4.331, 12.632], [3.749, -4.257, 12.62], [-0.299, -4.382, 12.679], [3.94, -11.173, 12.68], [1.573, -0.882, 12.627], [10.256, -14.7, 12.747], [5.976, -12.274, 13.398], [7.917, -8.947, 13.336], [3.867, -8.912, 13.375], [-0.216, -8.948, 13.502], [5.741, -5.364, 13.37], [1.824, -5.446, 13.358], [10.172, -12.447, 13.425], [3.606, -1.991, 13.402], [12.109, -8.995, 13.287], [9.947, -5.485, 13.448], [6.289, -14.49, 14.957], [2.932, -18.7, 15.852], [13.654, -20.026, 15.844], [11.637, -14.101, 15.597], [8.396, -18.926, 15.05], [8.89, -13.943, 15.563], [5.686, -19.017, 15.902], [3.887, -13.288, 15.354], [12.704, -24.986, 15.134], [10.957, -19.442, 15.895], [6.487, -21.633, 15.05], [4.497, -16.469, 15.845], [2.913, -10.599, 15.455], [11.693, -22.258, 15.834], [10.084, -16.62, 15.566], [7.295, -16.698, 15.857], [5.568, -11.057, 15.804], [1.934, -15.844, 15.632], [12.715, -17.307, 15.71], [9.145, -21.589, 15.725], [5.864, -17.207, 18.1], [4.002, -11.915, 17.949], [13.016, -23.514, 17.968], [11.207, -17.699, 18.01], [9.326, -12.233, 17.742], [8.559, -17.571, 18.009], [6.692, -12.181, 18.006], [3.184, -17.055, 18.119], [13.869, -18.217, 18.007], [10.323, -23.087, 18.062], [7.647, -14.805, 17.964], [4.116, -19.808, 18.079], [2.379, -14.314, 18.007], [12.972, -15.421, 17.769], [9.449, -20.254, 18.078], [6.809, -20.004, 18.032], [5.016, -14.457, 17.686], [3.083, -9.07, 17.95], [12.149, -20.68, 18.058], [10.285, -15.053, 17.862], [8.792, -15.962, 20.304], [5.314, -20.783, 20.304], [3.479, -15.273, 20.304], [14.106, -16.65, 20.304], [10.628, -21.472, 20.304], [6.136, -15.617, 20.304], [4.301, -10.108, 20.304], [13.284, -21.816, 20.304], [11.449, -16.306, 20.304], [7.971, -21.127, 20.304], [7.053, -18.372, 20.304], [5.218, -12.862, 20.304], [1.74, -17.684, 20.304], [12.367, -19.061, 20.304], [10.531, -13.551, 20.304], [7.875, -13.207, 20.304], [4.397, -18.028, 20.304], [2.562, -12.518, 20.304], [11.545, -24.226, 20.304], [9.71, -18.717, 20.304], [6.41, -13.896, 22.619], [2.932, -18.717, 22.619], [13.558, -20.094, 22.619], [11.723, -14.584, 22.619], [8.245, -19.405, 22.619], [9.066, -14.24, 22.619], [5.588, -19.061, 22.619], [3.753, -13.551, 22.619], [12.737, -25.26, 22.619], [10.901, -19.75, 22.619], [6.506, -21.816, 22.619], [4.671, -16.306, 22.619], [2.836, -10.796, 22.619], [11.819, -22.505, 22.619], [9.984, -16.995, 22.619], [7.327, -16.65, 22.619], [5.492, -11.141, 22.619], [2.014, -15.962, 22.619], [12.64, -17.339, 22.619], [9.162, -22.16, 22.619]]}, "notes_on_the_results": {"warnings": ["The ceramic's top, from which the height is taken, is at its highest Pt, and 0.29 Å above the bare face's. Of the atoms in its outer 1 Å, 9 of 10 Pt have risen by 0.12 to 0.29 Å. The rest have kept their heights within 0.1 Å."]}, "run_times": ["search of a film's placings with PET-MAD (170 atoms): 220 s on 16 vCPUs (AMD EPYC).", "r²SCAN+rVV10 relaxation of a slab, 5 runs (80 to 170 atoms): 86 to 2,726 s each on 16 vCPUs (AMD EPYC, Intel Xeon)."]}